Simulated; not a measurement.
{"formula": "CdIn4As4Se", "space_group": "R3m", "property": "band gap", "method": {"name": "HSE06, without phonons or spin–orbit coupling, but for the values that name the coupling", "program": "dft"}, "notes": ["The change that spin–orbit coupling makes to the gap is from HSE06 made self-consistent with it.", "In our tests on 16 gaps under 4 eV, HSE06 with the coupling was 0.2 eV narrower than measured on average, and it can be 1 eV narrower in an ionic crystal."], "values": {"band_gap_eV": 0.44, "gap_type": "direct", "valence_top_at": "Γ", "conduction_bottom_at": "Γ", "least_direct_gap_eV": 0.44, "band_gap_with_spin_orbit_eV": 0.31, "least_direct_gap_with_spin_orbit_eV": 0.31}, "structure": {"cell": {"a": 4.3, "c": 52.848}, "sites": [["Cd", "3a", 0, 0, 0], ["In", "3a", 0, 0, 0.1983], ["In", "3a", 0, 0, 0.3986], ["In", "3a", 0, 0, 0.5978], ["In", "3a", 0, 0, 0.7984], ["As", "3a", 0, 0, 0.049], ["As", "3a", 0, 0, 0.2484], ["As", "3a", 0, 0, 0.4488], ["As", "3a", 0, 0, 0.8486], ["Se", "3a", 0, 0, 0.6474]], "relaxed_in": "r²SCAN+rVV10", "starting_structure": "a calculated one, made by putting other elements into a structure from the Materials Project or the Crystallography Open Database and relaxing it with the learned potential PET-OMat"}, "ground_state": {"method": "r²SCAN+rVV10", "program": "dft", "energy_above_hull_meV_per_atom": 8, "band_gap_eV": 0.14, "magnetic_order": "none"}, "notes_on_the_results": {"on_the_method": {"known_error": "In our tests on 27 semiconductors to which it gave under 1 eV, HSE06 missed the measured gap by 0.2 eV on average."}}, "run_times": {"this_property": ["HSE06 single point, 2 runs (10 atoms): 27 s (49 k-points) and 59 s (64 k-points) on 16 vCPUs (AMD EPYC).", "HSE06 single point with band energies, 2 runs (10 atoms, bands at 3 k-points): 67 s (64 k-points) and 1.7 min (49 k-points) on 16 vCPUs.", "r²SCAN+SOC single point with band energies (10 atoms, 49 k-points, with a search for the band edges): 2.8 min on 16 vCPUs (AMD EPYC).", "HSE06+SOC single point (10 atoms, 49 k-points): 3.8 min on 16 vCPUs (AMD EPYC).", "HSE06+SOC single point with band energies, 2 runs (10 atoms, 49 k-points, bands at 3 k-points): 4.6 to 6.8 min each on 32 vCPUs (AMD EPYC).", "r²SCAN single point, 2 runs (10 atoms): 4 s (49 k-points) and 25 s (169 k-points) on 4 vCPUs (AMD EPYC).", "r²SCAN single point with band energies, 3 runs (10 atoms, 100 k-points): from 18 s (bands at 3 k-points) to 61 s (bands at 55 k-points) on 4 vCPUs (AMD EPYC), summing to 1.8 min.", "Together these used 9.1 vCPU-hours."]}}